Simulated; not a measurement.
{"material": "amorphous Si₀.₇Ta₀.₃O₂.₁₅ on GaN", "family": "amorphous insulators on GaN and silicon carbide", "design": {"channel": "GaN", "host": "Si", "guest": "Ta", "share": 0.3, "nitrogen": 0}, "what": "one periodic stack of amorphous Si₀.₇Ta₀.₃O₂.₁₅ and GaN(0001), with two interfaces", "formula": "Ga120Ta12H18N120O95Si28", "method": "Quenched from the melt with the learned potential PET-MAD, and partly relaxed in r²SCAN with the channel's inner planes held. The barriers use this stack's line-up, HSE06 edges for the channel, and dielectric-dependent PBE0 edges for the vibrating glass. The channel is two mirrored halves, whose backs are capped with hydrogen and face each other across a gap.", "check_against_measurements": {"summary": "Barriers for holes were compared with 18 photoemission values from three groups, mostly of simple oxides on GaN. A change of insulator within one group's values was 0.63 eV off, against 1.03 eV for predicting no change, but among the metal oxides alone it was hardly better than predicting no change. Barriers for electrons failed the same check (1.6 eV off, no better than no change), and oxynitrides, the interface's own dipole and the other properties are unchecked.", "properties": {"barrier for holes": {"bar": "missed, with an error in a change of 0.63 eV, where 0.5 was allowed and predicting no change gives 1.03", "least_change_taken_as_resolved": "0.65 eV"}}, "failed": {"barrier for electrons": "an error in a change of 1.63 eV, against a bar of 0.50 and 1.60 for predicting no change"}}, "known_limit": "Against 12 measured cases on GaN and SiC, ten of this method's conduction edges were within about 0.8 eV, as often high as low. MgO's was about 3 eV too low, and that of an oxide of Al and Ti 1.5 eV too high. So a change in the barrier for electrons between insulators was no better than predicting none.", "caveats": ["By our own rule, a cell is partly crystallised if its cations' strongest Bragg peak is over half a perfect crystal's. Glassy ones have 0.15 to 0.4 of it, and some lie between.", "The hybrid's gaps of these glasses can miss those of real films by about 2 eV either way. Silica's is 9.9 eV against a measured 8.9 (Afanas'ev and Stesmans, 2000), and MgO's barriers on GaN are 2.3 eV for holes and 0.1 for electrons, against a measured 1.2 and 2.8 (Supardan and colleagues, 2019)."], "against_photoemission": "This very pair wasn't compared. In the check's SiO₂ on GaN, the barrier for holes is within 0.1 eV of the median of 2 series of measurements (whose values span 1.2 eV). This design may miss by another amount.", "quench_ps": 13.8, "partly_crystallised": false, "strongest_bragg_peak_of_the_cations": 0.209, "barriers_ev": {"electrons": 1.306, "holes": 3.578}, "r2scan_gap_at_one_k_point_ev": 1.633, "largest_force_left_ev_angstrom": 0.136, "structure_from_learned_potential": {"lattice_angstrom": [[9.567, 5.524, 0.0], [-9.567, 5.524, 0.0], [0.0, 0.0, 49.123]], "sites_fractional": [["Ga", 0.0007, 0.5003, 0.5719], ["Ga", 0.1693, 0.834, 0.5724], ["Ga", 0.0004, 0.9981, 0.5728], ["Ga", 0.1736, 0.3332, 0.5733], ["Ga", 0.3367, 0.6695, 0.5691], ["Ga", 0.3334, 0.1658, 0.5656], ["Ga", 0.5068, 0.507, 0.5752], ["Ga", 0.675, 0.8363, 0.5688], ["Ga", 0.5046, 0.9997, 0.5718], ["Ga", 0.67, 0.3371, 0.5717], ["Ga", 0.8259, 0.6596, 0.5703], ["Ga", 0.8352, 0.1646, 0.5695], ["N", 0.1656, 0.6676, 0.5581], ["N", 0.3387, 0.0005, 0.558], ["N", 0.1669, 0.1651, 0.5576], ["N", 0.3358, 0.5009, 0.5586], ["N", 0.5074, 0.838, 0.5574], ["N", 0.5011, 0.3365, 0.5597], ["N", 0.6627, 0.6647, 0.5565], ["N", 0.8421, 0.0036, 0.5567], ["N", 0.667, 0.1671, 0.5577], ["N", 0.8352, 0.4964, 0.5572], ["N", 0.9976, 0.8288, 0.5589], ["N", 0.0058, 0.3339, 0.5596], ["Ga", 0.1656, 0.6665, 0.5186], ["Ga", 0.3341, 0.9985, 0.5179], ["Ga", 0.1648, 0.1664, 0.518], ["Ga", 0.3341, 0.4996, 0.5192], ["Ga", 0.5015, 0.8343, 0.518], ["Ga", 0.502, 0.3363, 0.5187], ["Ga", 0.6654, 0.6656, 0.518], ["Ga", 0.835, 0.0005, 0.5178], ["Ga", 0.6663, 0.1665, 0.5185], ["Ga", 0.8339, 0.4995, 0.5182], ["Ga", 0.9994, 0.8327, 0.5192], ["Ga", 0.0015, 0.334, 0.5192], ["N", 0.0, 0.5, 0.5053], ["N", 0.1667, 0.8333, 0.5053], ["N", 0.0, 0.0, 0.5053], ["N", 0.1667, 0.3333, 0.5053], ["N", 0.3333, 0.6667, 0.5053], ["N", 0.3333, 0.1667, 0.5053], ["N", 0.5, 0.5, 0.5053], ["N", 0.6667, 0.8333, 0.5053], ["N", 0.5, 0.0, 0.5053], ["N", 0.6667, 0.3333, 0.5053], ["N", 0.8333, 0.6667, 0.5053], ["N", 0.8333, 0.1667, 0.5053], ["Ga", 0.0, 0.5, 0.4654], ["Ga", 0.1667, 0.8333, 0.4654], ["Ga", 0.0, 0.0, 0.4654], ["Ga", 0.1667, 0.3333, 0.4654], ["Ga", 0.3333, 0.6667, 0.4654], ["Ga", 0.3333, 0.1667, 0.4654], ["Ga", 0.5, 0.5, 0.4654], ["Ga", 0.6667, 0.8333, 0.4654], ["Ga", 0.5, 0.0, 0.4654], ["Ga", 0.6667, 0.3333, 0.4654], ["Ga", 0.8333, 0.6667, 0.4654], ["Ga", 0.8333, 0.1667, 0.4654], ["N", 0.1667, 0.6667, 0.4524], ["N", 0.3333, 1.0, 0.4524], ["N", 0.1667, 0.1667, 0.4524], ["N", 0.3333, 0.5, 0.4524], ["N", 0.5, 0.8333, 0.4524], ["N", 0.5, 0.3333, 0.4524], ["N", 0.6667, 0.6667, 0.4524], ["N", 0.8333, 1.0, 0.4524], ["N", 0.6667, 0.1667, 0.4524], ["N", 0.8333, 0.5, 0.4524], ["N", 0.0, 0.8333, 0.4524], ["N", 1.0, 0.3333, 0.4524], ["Ga", 0.1667, 0.6667, 0.4126], ["Ga", 0.3333, 1.0, 0.4126], ["Ga", 0.1667, 0.1667, 0.4126], ["Ga", 0.3333, 0.5, 0.4126], ["Ga", 0.5, 0.8333, 0.4126], ["Ga", 0.5, 0.3333, 0.4126], ["Ga", 0.6667, 0.6667, 0.4126], ["Ga", 0.8333, 1.0, 0.4126], ["Ga", 0.6667, 0.1667, 0.4126], ["Ga", 0.8333, 0.5, 0.4126], ["Ga", 0.0, 0.8333, 0.4126], ["Ga", 1.0, 0.3333, 0.4126], ["N", 0.0, 0.5, 0.3995], ["N", 0.1667, 0.8333, 0.3995], ["N", 0.0, 0.0, 0.3995], ["N", 0.1667, 0.3333, 0.3995], ["N", 0.3333, 0.6667, 0.3995], ["N", 0.3333, 0.1667, 0.3995], ["N", 0.5, 0.5, 0.3995], ["N", 0.6667, 0.8333, 0.3995], ["N", 0.5, 0.0, 0.3995], ["N", 0.6667, 0.3333, 0.3995], ["N", 0.8333, 0.6667, 0.3995], ["N", 0.8333, 0.1667, 0.3995], ["Ga", 0.0, 0.5, 0.3597], ["Ga", 0.1667, 0.8333, 0.3597], ["Ga", 0.0, 0.0, 0.3597], ["Ga", 0.1667, 0.3333, 0.3597], ["Ga", 0.3333, 0.6667, 0.3597], ["Ga", 0.3333, 0.1667, 0.3597], ["Ga", 0.5, 0.5, 0.3597], ["Ga", 0.6667, 0.8333, 0.3597], ["Ga", 0.5, 0.0, 0.3597], ["Ga", 0.6667, 0.3333, 0.3597], ["Ga", 0.8333, 0.6667, 0.3597], ["Ga", 0.8333, 0.1667, 0.3597], ["N", 0.1667, 0.6667, 0.3467], ["N", 0.3333, 1.0, 0.3467], ["N", 0.1667, 0.1667, 0.3467], ["N", 0.3333, 0.5, 0.3467], ["N", 0.5, 0.8333, 0.3467], ["N", 0.5, 0.3333, 0.3467], ["N", 0.6667, 0.6667, 0.3467], ["N", 0.8333, 1.0, 0.3467], ["N", 0.6667, 0.1667, 0.3467], ["N", 0.8333, 0.5, 0.3467], ["N", 0.0, 0.8333, 0.3467], ["N", 1.0, 0.3333, 0.3467], ["H", 0.3333, 1.0, 0.3259], ["H", 0.1667, 0.1667, 0.3259], ["H", 0.3333, 0.5, 0.3259], ["H", 0.5, 0.8333, 0.3259], ["H", 0.6667, 0.6667, 0.3259], ["H", 0.6667, 0.1667, 0.3259], ["H", 0.8333, 0.5, 0.3259], ["H", 0.0, 0.8333, 0.3259], ["H", 1.0, 0.3333, 0.3259], ["Ga", 0.9903, 0.492, 0.9986], ["Ga", 0.1748, 0.8375, 0.9985], ["Ga", 0.0064, 0.006, 0.0004], ["Ga", 0.1741, 0.3368, 0.0004], ["Ga", 0.3266, 0.6593, 0.0017], ["Ga", 0.3388, 0.1699, 0.9994], ["Ga", 0.5016, 0.5033, 0.0027], ["Ga", 0.6669, 0.8343, 0.0006], ["Ga", 0.5096, 0.0025, 0.9992], ["Ga", 0.6676, 0.3394, 0.0014], ["Ga", 0.8377, 0.6691, 0.0012], ["Ga", 0.8395, 0.1679, 0.9957], ["N", 0.1585, 0.6638, 0.0123], ["N", 0.3423, 0.0036, 0.0123], ["N", 0.1717, 0.1671, 0.0134], ["N", 0.3348, 0.4992, 0.0153], ["N", 0.4968, 0.8286, 0.0127], ["N", 0.5019, 0.3347, 0.0147], ["N", 0.6709, 0.6699, 0.0139], ["N", 0.8353, 0.0027, 0.0124], ["N", 0.6758, 0.1742, 0.0118], ["N", 0.8331, 0.5033, 0.0141], ["N", 0.0076, 0.8381, 0.0126], ["N", 0.0032, 0.3333, 0.0121], ["Ga", 0.1644, 0.6661, 0.0522], ["Ga", 0.3348, 0.0007, 0.0521], ["Ga", 0.1677, 0.1668, 0.0527], ["Ga", 0.333, 0.4994, 0.0538], ["Ga", 0.4995, 0.8326, 0.0526], ["Ga", 0.5001, 0.333, 0.0534], ["Ga", 0.6675, 0.6672, 0.0532], ["Ga", 0.834, 0.0014, 0.0522], ["Ga", 0.6689, 0.1679, 0.052], ["Ga", 0.8336, 0.5005, 0.0532], ["Ga", 0.0018, 0.8344, 0.0524], ["Ga", 1.0, 0.333, 0.0518], ["N", 0.0, 0.5, 0.0659], ["N", 0.1667, 0.8333, 0.0659], ["N", 0.0, 0.0, 0.0659], ["N", 0.1667, 0.3333, 0.0659], ["N", 0.3333, 0.6667, 0.0659], ["N", 0.3333, 0.1667, 0.0659], ["N", 0.5, 0.5, 0.0659], ["N", 0.6667, 0.8333, 0.0659], ["N", 0.5, 0.0, 0.0659], ["N", 0.6667, 0.3333, 0.0659], ["N", 0.8333, 0.6667, 0.0659], ["N", 0.8333, 0.1667, 0.0659], ["Ga", 0.0, 0.5, 0.1057], ["Ga", 0.1667, 0.8333, 0.1057], ["Ga", 0.0, 0.0, 0.1057], ["Ga", 0.1667, 0.3333, 0.1057], ["Ga", 0.3333, 0.6667, 0.1057], ["Ga", 0.3333, 0.1667, 0.1057], ["Ga", 0.5, 0.5, 0.1057], ["Ga", 0.6667, 0.8333, 0.1057], ["Ga", 0.5, 0.0, 0.1057], ["Ga", 0.6667, 0.3333, 0.1057], ["Ga", 0.8333, 0.6667, 0.1057], ["Ga", 0.8333, 0.1667, 0.1057], ["N", 0.1667, 0.6667, 0.1188], ["N", 0.3333, 1.0, 0.1188], ["N", 0.1667, 0.1667, 0.1188], ["N", 0.3333, 0.5, 0.1188], ["N", 0.5, 0.8333, 0.1188], ["N", 0.5, 0.3333, 0.1188], ["N", 0.6667, 0.6667, 0.1188], ["N", 0.8333, 1.0, 0.1188], ["N", 0.6667, 0.1667, 0.1188], ["N", 0.8333, 0.5, 0.1188], ["N", 0.0, 0.8333, 0.1188], ["N", 1.0, 0.3333, 0.1188], ["Ga", 0.1667, 0.6667, 0.1586], ["Ga", 0.3333, 1.0, 0.1586], ["Ga", 0.1667, 0.1667, 0.1586], ["Ga", 0.3333, 0.5, 0.1586], ["Ga", 0.5, 0.8333, 0.1586], ["Ga", 0.5, 0.3333, 0.1586], ["Ga", 0.6667, 0.6667, 0.1586], ["Ga", 0.8333, 1.0, 0.1586], ["Ga", 0.6667, 0.1667, 0.1586], ["Ga", 0.8333, 0.5, 0.1586], ["Ga", 0.0, 0.8333, 0.1586], ["Ga", 1.0, 0.3333, 0.1586], ["N", 0.0, 0.5, 0.1716], ["N", 0.1667, 0.8333, 0.1716], ["N", 0.0, 0.0, 0.1716], ["N", 0.1667, 0.3333, 0.1716], ["N", 0.3333, 0.6667, 0.1716], ["N", 0.3333, 0.1667, 0.1716], ["N", 0.5, 0.5, 0.1716], ["N", 0.6667, 0.8333, 0.1716], ["N", 0.5, 0.0, 0.1716], ["N", 0.6667, 0.3333, 0.1716], ["N", 0.8333, 0.6667, 0.1716], ["N", 0.8333, 0.1667, 0.1716], ["Ga", 0.0, 0.5, 0.2115], ["Ga", 0.1667, 0.8333, 0.2115], ["Ga", 0.0, 0.0, 0.2115], ["Ga", 0.1667, 0.3333, 0.2115], ["Ga", 0.3333, 0.6667, 0.2115], ["Ga", 0.3333, 0.1667, 0.2115], ["Ga", 0.5, 0.5, 0.2115], ["Ga", 0.6667, 0.8333, 0.2115], ["Ga", 0.5, 0.0, 0.2115], ["Ga", 0.6667, 0.3333, 0.2115], ["Ga", 0.8333, 0.6667, 0.2115], ["Ga", 0.8333, 0.1667, 0.2115], ["N", 0.1667, 0.6667, 0.2245], ["N", 0.3333, 1.0, 0.2245], ["N", 0.1667, 0.1667, 0.2245], ["N", 0.3333, 0.5, 0.2245], ["N", 0.5, 0.8333, 0.2245], ["N", 0.5, 0.3333, 0.2245], ["N", 0.6667, 0.6667, 0.2245], ["N", 0.8333, 1.0, 0.2245], ["N", 0.6667, 0.1667, 0.2245], ["N", 0.8333, 0.5, 0.2245], ["N", 0.0, 0.8333, 0.2245], ["N", 1.0, 0.3333, 0.2245], ["H", 0.3333, 1.0, 0.2453], ["H", 0.1667, 0.1667, 0.2453], ["H", 0.3333, 0.5, 0.2453], ["H", 0.5, 0.8333, 0.2453], ["H", 0.6667, 0.6667, 0.2453], ["H", 0.6667, 0.1667, 0.2453], ["H", 0.8333, 0.5, 0.2453], ["H", 0.0, 0.8333, 0.2453], ["H", 1.0, 0.3333, 0.2453], ["O", 0.64, 0.3701, 0.9616], ["Si", 0.2335, 0.6176, 0.6589], ["O", 0.8415, 0.926, 0.7523], ["O", 0.9337, 0.9371, 0.6943], ["O", 0.662, 0.8962, 0.6972], ["O", 0.7963, 0.1279, 0.6058], ["Si", 0.2653, 0.8822, 0.7906], ["Si", 0.5633, 0.1631, 0.6907], ["O", 0.6, 0.9337, 0.7518], ["O", 0.6984, 0.8209, 0.9638], ["O", 0.0867, 0.2105, 0.7895], ["O", 0.0997, 0.9211, 0.656], ["O", 0.2661, 0.5905, 0.6905], ["O", 0.9815, 0.4989, 0.6087], ["Si", 0.7412, 0.6286, 0.8498], ["O", 0.0838, 0.4312, 0.9297], ["Si", 0.3243, 0.419, 0.629], ["O", 0.8937, 0.1665, 0.9595], ["O", 0.3441, 0.5431, 0.9175], ["O", 0.674, 0.9812, 0.9148], ["O", 0.3487, 0.3598, 0.7135], ["Si", 0.1461, 0.7875, 0.8813], ["Si", 0.1759, 0.8123, 0.7312], ["O", 0.5819, 0.1095, 0.6616], ["O", 0.4417, 0.9843, 0.9263], ["O", 0.3903, 0.4535, 0.7765], ["O", 0.0791, 0.2172, 0.8438], ["O", 0.4736, 0.3807, 0.9193], ["O", 0.2628, 0.5814, 0.9686], ["O", 0.8326, 0.8503, 0.9104], ["O", 0.8472, 0.2044, 0.7463], ["O", 0.3953, 0.6683, 0.8337], ["O", 0.1439, 0.4609, 0.868], ["O", 0.2563, 0.7108, 0.9253], ["Si", 0.3763, 0.1882, 0.792], ["O", 0.6903, 0.63, 0.7675], ["Si", 0.7894, 0.6268, 0.6289], ["O", 0.3395, 0.7175, 0.6039], ["O", 0.1264, 0.8064, 0.8087], ["O", 0.8518, 0.3135, 0.648], ["Si", 0.8222, 0.9839, 0.6846], ["O", 0.2952, 0.2216, 0.8158], ["Si", 0.2808, 0.8661, 0.9326], ["O", 0.7763, 0.9761, 0.8554], ["O", 0.489, 0.489, 0.9661], ["O", 0.2004, 0.3112, 0.6093], ["O", 0.2065, 0.4704, 0.7467], ["O", 0.4643, 0.5029, 0.6114], ["Si", 0.7019, 0.8274, 0.6346], ["O", 0.8773, 0.374, 0.8787], ["O", 0.2238, 0.8637, 0.9625], ["O", 0.8717, 0.1401, 0.6951], ["O", 0.1221, 0.8817, 0.8585], ["O", 0.7359, 0.8409, 0.6031], ["Ta", 0.3344, 0.6151, 0.8702], ["O", 0.312, 0.1929, 0.7624], ["O", 0.5392, 0.3201, 0.7909], ["Si", 0.8479, 0.2455, 0.7137], ["Si", 0.7483, 0.0484, 0.8289], ["Si", 0.6038, 0.0459, 0.9354], ["O", 0.9856, 0.3962, 0.7094], ["O", 0.0771, 0.1844, 0.7392], ["Si", 0.4291, 0.8291, 0.6264], ["O", 0.374, 0.2021, 0.9629], ["O", 0.8079, 0.9689, 0.6521], ["Ta", 0.049, 0.2477, 0.936], ["Ta", 0.9764, 0.2846, 0.8669], ["O", 0.3876, 0.469, 0.8745], ["Si", 0.3465, 0.274, 0.685], ["Si", 0.8563, 0.5007, 0.8876], ["Ta", 0.6523, 0.7822, 0.7594], ["O", 0.8887, 0.4149, 0.9662], ["O", 0.8123, 0.0436, 0.7986], ["Si", 0.1265, 0.1618, 0.8188], ["O", 0.2143, 0.8887, 0.76], ["Ta", 0.923, 0.1116, 0.7661], ["O", 0.0451, 0.0135, 0.6088], ["Si", 0.2375, 0.5676, 0.9371], ["Ta", 0.2605, 0.3211, 0.7473], ["Ta", 0.5599, 0.4989, 0.7919], ["Ta", 0.7004, 0.8715, 0.8877], ["Si", 0.4695, 0.7957, 0.8125], ["O", 0.1439, 0.8936, 0.7082], ["O", 0.7181, 0.5553, 0.6002], ["O", 0.1893, 0.8831, 0.9084], ["O", 0.7165, 0.6974, 0.6467], ["O", 0.2026, 0.8946, 0.6079], ["O", 0.5224, 0.6962, 0.7324], ["O", 0.3724, 0.0444, 0.7981], ["O", 0.1767, 0.3026, 0.964], ["O", 0.9414, 0.7475, 0.6181], ["O", 0.0049, 0.9925, 0.9617], ["O", 0.4879, 0.0206, 0.7092], ["Si", 0.9338, 0.4785, 0.6398], ["O", 0.8276, 0.2089, 0.8378], ["O", 0.3221, 0.785, 0.6528], ["O", 0.3535, 0.8017, 0.7931], ["O", 0.5071, 0.7644, 0.8849], ["O", 0.2736, 0.5215, 0.6418], ["O", 0.8815, 0.7247, 0.8315], ["O", 0.0545, 0.6478, 0.7324], ["O", 0.8195, 0.5254, 0.6479], ["O", 0.3028, 0.7727, 0.7254], ["O", 0.2566, 0.7412, 0.8708], ["O", 0.1969, 0.1345, 0.6883], ["Ta", 0.8522, 0.8334, 0.9479], ["O", 0.5087, 0.9862, 0.6117], ["O", 0.5782, 0.9503, 0.824], ["Si", 0.0764, 0.9013, 0.6231], ["O", 0.6978, 0.215, 0.9312], ["Si", 0.3525, 0.4043, 0.9054], ["O", 0.5615, 0.7464, 0.7933], ["O", 0.8592, 0.6841, 0.9632], ["O", 0.5961, 0.0044, 0.967], ["O", 0.7475, 0.5061, 0.8659], ["O", 0.9971, 0.6486, 0.8855], ["Si", 0.042, 0.8507, 0.83], ["Si", 0.0908, 0.9692, 0.6862], ["Si", 0.4832, 0.3559, 0.952], ["O", 0.5504, 0.8083, 0.6403], ["O", 0.3549, 0.3484, 0.6565], ["O", 0.8019, 0.4782, 0.9187], ["O", 0.6137, 0.5537, 0.8271], ["O", 0.7125, 0.257, 0.7062], ["O", 0.947, 0.1827, 0.8981], ["O", 0.4741, 0.2419, 0.689], ["Si", 0.7696, 0.3715, 0.9436], ["O", 0.7012, 0.7178, 0.8686], ["O", 0.0692, 0.5667, 0.6594], ["Ta", 0.6939, 0.1751, 0.6286], ["Ta", 0.5103, 0.8685, 0.7193], ["Ta", 0.1497, 0.5499, 0.7207], ["O", 0.2038, 0.2682, 0.911], ["O", 0.6437, 0.2787, 0.6079], ["O", 0.0489, 0.9915, 0.818]]}, "structure_after_r2scan": {"lattice_angstrom": [[9.567, 5.524, 0.0], [-9.567, 5.524, 0.0], [0.0, 0.0, 49.123]], "sites_fractional": [["Ga", 0.9985, 0.4972, 0.5719], ["Ga", 0.1654, 0.8297, 0.5718], ["Ga", 0.0005, 0.9968, 0.5722], ["Ga", 0.1708, 0.3312, 0.5729], ["Ga", 0.334, 0.6655, 0.5691], ["Ga", 0.332, 0.1645, 0.5653], ["Ga", 0.5066, 0.5031, 0.5762], ["Ga", 0.6715, 0.8335, 0.5682], ["Ga", 0.5013, 0.9961, 0.5717], ["Ga", 0.6667, 0.3348, 0.5718], ["Ga", 0.8249, 0.6581, 0.5709], ["Ga", 0.8327, 0.1624, 0.5697], ["N", 0.1635, 0.6641, 0.5581], ["N", 0.3352, 0.9975, 0.5586], ["N", 0.1655, 0.1638, 0.5576], ["N", 0.3351, 0.4982, 0.5589], ["N", 0.5036, 0.8349, 0.5574], ["N", 0.4992, 0.334, 0.5594], ["N", 0.6623, 0.6632, 0.5568], ["N", 0.8399, 0.0014, 0.557], ["N", 0.6643, 0.1644, 0.5579], ["N", 0.8335, 0.4953, 0.5577], ["N", 0.9968, 0.8276, 0.5584], ["N", 0.0028, 0.3314, 0.5595], ["Ga", 0.1653, 0.666, 0.5185], ["Ga", 0.3338, 0.9982, 0.518], ["Ga", 0.1646, 0.1665, 0.5179], ["Ga", 0.3342, 0.4992, 0.5193], ["Ga", 0.5008, 0.8339, 0.5179], ["Ga", 0.5019, 0.3363, 0.5186], ["Ga", 0.6655, 0.6652, 0.5181], ["Ga", 0.8349, 0.0004, 0.5179], ["Ga", 0.6662, 0.1664, 0.5185], ["Ga", 0.8339, 0.4997, 0.5184], ["Ga", 0.999, 0.8324, 0.5189], ["Ga", 0.0011, 0.3337, 0.5191], ["N", 0.0, 0.5, 0.5053], ["N", 0.1667, 0.8333, 0.5053], ["N", 0.0, 0.0, 0.5053], ["N", 0.1667, 0.3333, 0.5053], ["N", 0.3333, 0.6667, 0.5053], ["N", 0.3333, 0.1667, 0.5053], ["N", 0.5, 0.5, 0.5053], ["N", 0.6667, 0.8333, 0.5053], ["N", 0.5, 0.0, 0.5053], ["N", 0.6667, 0.3333, 0.5053], ["N", 0.8333, 0.6667, 0.5053], ["N", 0.8333, 0.1667, 0.5053], ["Ga", 0.0, 0.5, 0.4654], ["Ga", 0.1667, 0.8333, 0.4654], ["Ga", 0.0, 0.0, 0.4654], ["Ga", 0.1667, 0.3333, 0.4654], ["Ga", 0.3333, 0.6667, 0.4654], ["Ga", 0.3333, 0.1667, 0.4654], ["Ga", 0.5, 0.5, 0.4654], ["Ga", 0.6667, 0.8333, 0.4654], ["Ga", 0.5, 0.0, 0.4654], ["Ga", 0.6667, 0.3333, 0.4654], ["Ga", 0.8333, 0.6667, 0.4654], ["Ga", 0.8333, 0.1667, 0.4654], ["N", 0.1667, 0.6667, 0.4524], ["N", 0.3333, 1.0, 0.4524], ["N", 0.1667, 0.1667, 0.4524], ["N", 0.3333, 0.5, 0.4524], ["N", 0.5, 0.8333, 0.4524], ["N", 0.5, 0.3333, 0.4524], ["N", 0.6667, 0.6667, 0.4524], ["N", 0.8333, 1.0, 0.4524], ["N", 0.6667, 0.1667, 0.4524], ["N", 0.8333, 0.5, 0.4524], ["N", 0.0, 0.8333, 0.4524], ["N", 1.0, 0.3333, 0.4524], ["Ga", 0.1667, 0.6667, 0.4126], ["Ga", 0.3333, 1.0, 0.4126], ["Ga", 0.1667, 0.1667, 0.4126], ["Ga", 0.3333, 0.5, 0.4126], ["Ga", 0.5, 0.8333, 0.4126], ["Ga", 0.5, 0.3333, 0.4126], ["Ga", 0.6667, 0.6667, 0.4126], ["Ga", 0.8333, 1.0, 0.4126], ["Ga", 0.6667, 0.1667, 0.4126], ["Ga", 0.8333, 0.5, 0.4126], ["Ga", 0.0, 0.8333, 0.4126], ["Ga", 1.0, 0.3333, 0.4126], ["N", 0.0, 0.5, 0.3995], ["N", 0.1667, 0.8333, 0.3995], ["N", 0.0, 0.0, 0.3995], ["N", 0.1667, 0.3333, 0.3995], ["N", 0.3333, 0.6667, 0.3995], ["N", 0.3333, 0.1667, 0.3995], ["N", 0.5, 0.5, 0.3995], ["N", 0.6667, 0.8333, 0.3995], ["N", 0.5, 0.0, 0.3995], ["N", 0.6667, 0.3333, 0.3995], ["N", 0.8333, 0.6667, 0.3995], ["N", 0.8333, 0.1667, 0.3995], ["Ga", 0.0, 0.5, 0.3597], ["Ga", 0.1667, 0.8333, 0.3597], ["Ga", 0.0, 0.0, 0.3597], ["Ga", 0.1667, 0.3333, 0.3597], ["Ga", 0.3333, 0.6667, 0.3597], ["Ga", 0.3333, 0.1667, 0.3597], ["Ga", 0.5, 0.5, 0.3597], ["Ga", 0.6667, 0.8333, 0.3597], ["Ga", 0.5, 0.0, 0.3597], ["Ga", 0.6667, 0.3333, 0.3597], ["Ga", 0.8333, 0.6667, 0.3597], ["Ga", 0.8333, 0.1667, 0.3597], ["N", 0.1667, 0.6667, 0.3467], ["N", 0.3333, 1.0, 0.3467], ["N", 0.1667, 0.1667, 0.3467], ["N", 0.3333, 0.5, 0.3467], ["N", 0.5, 0.8333, 0.3467], ["N", 0.5, 0.3333, 0.3467], ["N", 0.6667, 0.6667, 0.3467], ["N", 0.8333, 1.0, 0.3467], ["N", 0.6667, 0.1667, 0.3467], ["N", 0.8333, 0.5, 0.3467], ["N", 0.0, 0.8333, 0.3467], ["N", 1.0, 0.3333, 0.3467], ["H", 0.3333, 1.0, 0.3259], ["H", 0.1667, 0.1667, 0.3259], ["H", 0.3333, 0.5, 0.3259], ["H", 0.5, 0.8333, 0.3259], ["H", 0.6667, 0.6667, 0.3259], ["H", 0.6667, 0.1667, 0.3259], ["H", 0.8333, 0.5, 0.3259], ["H", 0.0, 0.8333, 0.3259], ["H", 1.0, 0.3333, 0.3259], ["Ga", 0.9821, 0.4899, 0.999], ["Ga", 0.1697, 0.8373, 0.998], ["Ga", 0.0002, 0.0029, 0.0001], ["Ga", 0.1686, 0.3347, 0.001], ["Ga", 0.325, 0.6602, 0.0016], ["Ga", 0.3337, 0.1691, 0.9995], ["Ga", 0.4974, 0.5034, 0.0026], ["Ga", 0.6624, 0.8336, 0.0014], ["Ga", 0.5049, 0.0016, 0.9997], ["Ga", 0.6626, 0.3383, 0.0014], ["Ga", 0.8326, 0.6692, 0.0013], ["Ga", 0.8356, 0.1675, 0.9964], ["N", 0.155, 0.6625, 0.0113], ["N", 0.3374, 0.0026, 0.012], ["N", 0.1662, 0.1654, 0.0131], ["N", 0.3302, 0.4987, 0.0151], ["N", 0.4939, 0.8296, 0.0132], ["N", 0.4974, 0.3341, 0.0145], ["N", 0.6666, 0.6692, 0.0141], ["N", 0.8318, 0.0023, 0.0127], ["N", 0.6718, 0.1736, 0.0118], ["N", 0.8276, 0.503, 0.0142], ["N", 0.0035, 0.8367, 0.0125], ["N", 0.9986, 0.3334, 0.0123], ["Ga", 0.164, 0.666, 0.052], ["Ga", 0.3341, 0.0006, 0.0521], ["Ga", 0.1669, 0.1664, 0.0528], ["Ga", 0.3327, 0.4995, 0.0538], ["Ga", 0.4992, 0.8328, 0.0529], ["Ga", 0.4995, 0.333, 0.0534], ["Ga", 0.6669, 0.667, 0.0534], ["Ga", 0.8336, 0.0013, 0.0524], ["Ga", 0.6684, 0.1679, 0.0521], ["Ga", 0.8328, 0.5005, 0.0534], ["Ga", 0.0012, 0.8342, 0.0524], ["Ga", 0.9994, 0.333, 0.0522], ["N", 0.0, 0.5, 0.0659], ["N", 0.1667, 0.8333, 0.0659], ["N", 0.0, 0.0, 0.0659], ["N", 0.1667, 0.3333, 0.0659], ["N", 0.3333, 0.6667, 0.0659], ["N", 0.3333, 0.1667, 0.0659], ["N", 0.5, 0.5, 0.0659], ["N", 0.6667, 0.8333, 0.0659], ["N", 0.5, 0.0, 0.0659], ["N", 0.6667, 0.3333, 0.0659], ["N", 0.8333, 0.6667, 0.0659], ["N", 0.8333, 0.1667, 0.0659], ["Ga", 0.0, 0.5, 0.1057], ["Ga", 0.1667, 0.8333, 0.1057], ["Ga", 0.0, 0.0, 0.1057], ["Ga", 0.1667, 0.3333, 0.1057], ["Ga", 0.3333, 0.6667, 0.1057], ["Ga", 0.3333, 0.1667, 0.1057], ["Ga", 0.5, 0.5, 0.1057], ["Ga", 0.6667, 0.8333, 0.1057], ["Ga", 0.5, 0.0, 0.1057], ["Ga", 0.6667, 0.3333, 0.1057], ["Ga", 0.8333, 0.6667, 0.1057], ["Ga", 0.8333, 0.1667, 0.1057], ["N", 0.1667, 0.6667, 0.1188], ["N", 0.3333, 1.0, 0.1188], ["N", 0.1667, 0.1667, 0.1188], ["N", 0.3333, 0.5, 0.1188], ["N", 0.5, 0.8333, 0.1188], ["N", 0.5, 0.3333, 0.1188], ["N", 0.6667, 0.6667, 0.1188], ["N", 0.8333, 1.0, 0.1188], ["N", 0.6667, 0.1667, 0.1188], ["N", 0.8333, 0.5, 0.1188], ["N", 0.0, 0.8333, 0.1188], ["N", 1.0, 0.3333, 0.1188], ["Ga", 0.1667, 0.6667, 0.1586], ["Ga", 0.3333, 1.0, 0.1586], ["Ga", 0.1667, 0.1667, 0.1586], ["Ga", 0.3333, 0.5, 0.1586], ["Ga", 0.5, 0.8333, 0.1586], ["Ga", 0.5, 0.3333, 0.1586], ["Ga", 0.6667, 0.6667, 0.1586], ["Ga", 0.8333, 1.0, 0.1586], ["Ga", 0.6667, 0.1667, 0.1586], ["Ga", 0.8333, 0.5, 0.1586], ["Ga", 0.0, 0.8333, 0.1586], ["Ga", 1.0, 0.3333, 0.1586], ["N", 0.0, 0.5, 0.1716], ["N", 0.1667, 0.8333, 0.1716], ["N", 0.0, 0.0, 0.1716], ["N", 0.1667, 0.3333, 0.1716], ["N", 0.3333, 0.6667, 0.1716], ["N", 0.3333, 0.1667, 0.1716], ["N", 0.5, 0.5, 0.1716], ["N", 0.6667, 0.8333, 0.1716], ["N", 0.5, 0.0, 0.1716], ["N", 0.6667, 0.3333, 0.1716], ["N", 0.8333, 0.6667, 0.1716], ["N", 0.8333, 0.1667, 0.1716], ["Ga", 0.0, 0.5, 0.2115], ["Ga", 0.1667, 0.8333, 0.2115], ["Ga", 0.0, 0.0, 0.2115], ["Ga", 0.1667, 0.3333, 0.2115], ["Ga", 0.3333, 0.6667, 0.2115], ["Ga", 0.3333, 0.1667, 0.2115], ["Ga", 0.5, 0.5, 0.2115], ["Ga", 0.6667, 0.8333, 0.2115], ["Ga", 0.5, 0.0, 0.2115], ["Ga", 0.6667, 0.3333, 0.2115], ["Ga", 0.8333, 0.6667, 0.2115], ["Ga", 0.8333, 0.1667, 0.2115], ["N", 0.1667, 0.6667, 0.2245], ["N", 0.3333, 1.0, 0.2245], ["N", 0.1667, 0.1667, 0.2245], ["N", 0.3333, 0.5, 0.2245], ["N", 0.5, 0.8333, 0.2245], ["N", 0.5, 0.3333, 0.2245], ["N", 0.6667, 0.6667, 0.2245], ["N", 0.8333, 1.0, 0.2245], ["N", 0.6667, 0.1667, 0.2245], ["N", 0.8333, 0.5, 0.2245], ["N", 0.0, 0.8333, 0.2245], ["N", 1.0, 0.3333, 0.2245], ["H", 0.3333, 1.0, 0.2453], ["H", 0.1667, 0.1667, 0.2453], ["H", 0.3333, 0.5, 0.2453], ["H", 0.5, 0.8333, 0.2453], ["H", 0.6667, 0.6667, 0.2453], ["H", 0.6667, 0.1667, 0.2453], ["H", 0.8333, 0.5, 0.2453], ["H", 0.0, 0.8333, 0.2453], ["H", 1.0, 0.3333, 0.2453], ["O", 0.6247, 0.3637, 0.9614], ["Si", 0.2189, 0.6049, 0.6595], ["O", 0.8151, 0.9016, 0.7531], ["O", 0.9131, 0.9191, 0.6947], ["O", 0.6454, 0.8801, 0.6971], ["O", 0.7911, 0.1254, 0.6062], ["Si", 0.2446, 0.8686, 0.7898], ["Si", 0.5423, 0.1433, 0.6904], ["O", 0.5732, 0.9092, 0.7502], ["O", 0.687, 0.8227, 0.9644], ["O", 0.0663, 0.1938, 0.7881], ["O", 0.0571, 0.8793, 0.6552], ["O", 0.2472, 0.5758, 0.6914], ["O", 0.9702, 0.4869, 0.6088], ["Si", 0.72, 0.6283, 0.8486], ["O", 0.0795, 0.4502, 0.9323], ["Si", 0.3072, 0.4052, 0.6293], ["O", 0.8846, 0.1687, 0.9595], ["O", 0.3267, 0.5452, 0.9144], ["O", 0.6473, 0.9763, 0.9142], ["O", 0.316, 0.3264, 0.7138], ["Si", 0.1269, 0.7826, 0.8805], ["Si", 0.1523, 0.7925, 0.7314], ["O", 0.5677, 0.0944, 0.6615], ["O", 0.4237, 0.9976, 0.9256], ["O", 0.361, 0.4305, 0.7774], ["O", 0.043, 0.1996, 0.8423], ["O", 0.4564, 0.381, 0.9191], ["O", 0.2994, 0.6114, 0.9662], ["O", 0.7981, 0.8364, 0.9096], ["O", 0.8243, 0.1841, 0.7461], ["O", 0.3717, 0.6565, 0.8325], ["O", 0.1193, 0.449, 0.8653], ["O", 0.2495, 0.7228, 0.9248], ["Si", 0.3508, 0.1714, 0.7935], ["O", 0.6595, 0.6032, 0.7663], ["Si", 0.7688, 0.6119, 0.6274], ["O", 0.3321, 0.7035, 0.6045], ["O", 0.1024, 0.7901, 0.8068], ["O", 0.8341, 0.3044, 0.6488], ["Si", 0.8049, 0.9689, 0.6845], ["O", 0.266, 0.2021, 0.8169], ["Si", 0.2646, 0.8745, 0.9318], ["O", 0.7613, 0.0043, 0.8577], ["O", 0.4855, 0.4924, 0.9659], ["O", 0.1817, 0.3034, 0.6094], ["O", 0.1784, 0.4446, 0.7469], ["O", 0.4484, 0.4871, 0.6122], ["Si", 0.6853, 0.8155, 0.6348], ["O", 0.8525, 0.3776, 0.8754], ["O", 0.203, 0.8687, 0.9614], ["O", 0.8538, 0.1252, 0.6949], ["O", 0.1043, 0.8713, 0.8564], ["O", 0.7152, 0.833, 0.6035], ["Ta", 0.3113, 0.6042, 0.8691], ["O", 0.2872, 0.1719, 0.7635], ["O", 0.5132, 0.303, 0.7926], ["Si", 0.8266, 0.2282, 0.7136], ["Si", 0.7261, 0.049, 0.8282], ["Si", 0.5832, 0.0469, 0.9349], ["O", 0.9616, 0.3807, 0.7095], ["O", 0.0496, 0.1544, 0.7385], ["Si", 0.4165, 0.8169, 0.6269], ["O", 0.3581, 0.2043, 0.9628], ["O", 0.7935, 0.9565, 0.6521], ["Ta", 0.0388, 0.2629, 0.9363], ["Ta", 0.946, 0.2791, 0.8648], ["O", 0.3665, 0.4591, 0.8732], ["Si", 0.3228, 0.2495, 0.6846], ["Si", 0.8344, 0.5017, 0.8876], ["Ta", 0.6249, 0.7562, 0.7579], ["O", 0.874, 0.4112, 0.9665], ["O", 0.7933, 0.0329, 0.799], ["Si", 0.0971, 0.1442, 0.8183], ["O", 0.1979, 0.8798, 0.7589], ["Ta", 0.8969, 0.0889, 0.7658], ["O", 0.0411, 0.0038, 0.6086], ["Si", 0.2389, 0.5838, 0.9368], ["Ta", 0.2296, 0.2937, 0.7479], ["Ta", 0.5322, 0.481, 0.7922], ["Ta", 0.678, 0.8719, 0.8869], ["Si", 0.4495, 0.7822, 0.8112], ["O", 0.1153, 0.8642, 0.7072], ["O", 0.6934, 0.5349, 0.5994], ["O", 0.1725, 0.8845, 0.9067], ["O", 0.7016, 0.6849, 0.646], ["O", 0.1829, 0.8666, 0.6088], ["O", 0.4947, 0.6719, 0.7306], ["O", 0.3483, 0.028, 0.7994], ["O", 0.167, 0.3127, 0.964], ["O", 0.9137, 0.7337, 0.6131], ["O", 0.9875, 0.9854, 0.9617], ["O", 0.4636, 0.9984, 0.7082], ["Si", 0.9208, 0.4679, 0.6397], ["O", 0.7999, 0.2134, 0.8337], ["O", 0.3077, 0.7723, 0.6532], ["O", 0.3335, 0.789, 0.7919], ["O", 0.4869, 0.7576, 0.8826], ["O", 0.2616, 0.5096, 0.6432], ["O", 0.862, 0.7028, 0.83], ["O", 0.0338, 0.6284, 0.7349], ["O", 0.8116, 0.5226, 0.647], ["O", 0.2789, 0.7533, 0.7256], ["O", 0.2327, 0.7287, 0.8707], ["O", 0.1781, 0.1035, 0.6855], ["Ta", 0.8348, 0.8293, 0.9474], ["O", 0.4986, 0.9741, 0.6121], ["O", 0.5586, 0.9357, 0.8231], ["Si", 0.0567, 0.8801, 0.6218], ["O", 0.6862, 0.2143, 0.9306], ["Si", 0.335, 0.4016, 0.9046], ["O", 0.5363, 0.7267, 0.792], ["O", 0.8416, 0.6813, 0.9632], ["O", 0.5749, 0.002, 0.966], ["O", 0.719, 0.5164, 0.8695], ["O", 0.9763, 0.6485, 0.8859], ["Si", 0.0192, 0.8344, 0.8283], ["Si", 0.0641, 0.9403, 0.685], ["Si", 0.4707, 0.3561, 0.9517], ["O", 0.5353, 0.7963, 0.6423], ["O", 0.3325, 0.3297, 0.6569], ["O", 0.7885, 0.4756, 0.919], ["O", 0.5896, 0.5411, 0.8271], ["O", 0.6887, 0.2363, 0.7069], ["O", 0.9321, 0.201, 0.8984], ["O", 0.454, 0.2233, 0.6889], ["Si", 0.7558, 0.3687, 0.9438], ["O", 0.6948, 0.7436, 0.8617], ["O", 0.0545, 0.5538, 0.6598], ["Ta", 0.681, 0.1635, 0.6283], ["Ta", 0.4856, 0.845, 0.7176], ["Ta", 0.1272, 0.5315, 0.7214], ["O", 0.1855, 0.2691, 0.9113], ["O", 0.6323, 0.2683, 0.608], ["O", 0.0196, 0.9733, 0.817]]}, "definitions": "The barrier for holes is the channel's valence edge less the insulator's, and that for electrons is the insulator's conduction edge less the channel's. By our own rule, the glass's valence edge passes over one filled level for every 20 anions, which in oxides usually puts it 0.2 to 0.7 eV under the highest, and with nitrogen can put it further. Its conduction edge passes over up to as many empty levels that are spread over fewer than ten atoms.", "run_times": ["r²SCAN and HSE06 on the channel's crystal (4 atoms): 11 s on 16 vCPUs (Intel Xeon).", "melt, quench and vibrations of the glass with PET-MAD, 6 runs (107 atoms): 2,480 to 3,565 s each on 4 vCPUs (AMD EPYC).", "r²SCAN relaxation of the glass in the DFT code, 6 runs (107 atoms): 156 to 542 s each on 16 vCPUs (Intel Xeon).", "levels of the glass in the DFT code, once with HSE06 and twice with dielectric-dependent PBE0, 6 runs (107 atoms): 221 to 719 s each on 16 vCPUs (AMD EPYC, Intel Xeon).", "melt and quench of the insulator on the channel with PET-MAD, 10 runs (303 atoms): 1,310 to 4,990 s each on 16 vCPUs (AMD EPYC).", "r²SCAN relaxation of the stack in the DFT code, 10 runs (393 atoms): 398 to 1,501 s each on 16 vCPUs (AMD EPYC, Intel Xeon)."]}